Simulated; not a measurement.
{"fragment": "Ni(CH3CH(CH3)NCHCHNC(CH3)CH3)", "formula": "NiC8H15N2", "face": "NiSi(111)", "about": "Part of a network of reactions for the thermal atomic layer deposition of NiSi on itself. The slab was cut from the crystal at rev-vdW-DF2's lattice (a = 5.156, b = 3.364, c = 5.600 Å), and is 8.2 Å thick, with its lowest 57% of atoms held and Ni and Si outermost. In rev-vdW-DF2 it had the lowest surface energy, by only 1 to 3%, of 39 endings of 9 low-index faces that aren't polar, each in its smallest cell, at chemical potentials midway between those of the film's equilibria with its two neighbouring solids. In rev-vdW-DF2's tests of this slab with Cl, CO and an adatom, a finer k-mesh than the energies' moved an energy of adsorption by up to 0.01 eV (0.8%), a wider cell (where the site was the same) by 0.009 eV (0.7%), and more held layers by 0.03 eV (2.3%), where the percentages are of those energies' mean size.", "method": "Plane-wave PAW DFT. rev-vdW-DF2 made the structures and vibrations, from starts that learned potentials proposed, and r²SCAN+rVV10, optB88-vdW and RPBE are single points on those structures. optB88-vdW is close kin to rev-vdW-DF2, so their agreement shows little, and RPBE has no dispersion, so it binds large fragments too weakly. A star marks what is adsorbed. Each fragment is alone in its cell on a clean face, where a film that grows is crowded and rough. Energies are electronic, with no zero-point energy unless they say so. The slab is Ni56Si64, with its lowest 68 atoms held, in a cell of 1.54 nm² by 27.5 Å, with a dipole correction. Its k-mesh is 2×2 shifted for structures and 3×3 shifted for energies, which are extrapolated from a Gaussian smearing of 0.2 eV. Each energy had a search for lower electronic states. rev-vdW-DF2's also tested for a magnet, and the other methods have spin only where it found one. Free molecules and solids were relaxed in rev-vdW-DF2 too, in cells and meshes of their own, and each method has one cutoff for them and the slab. Atoms count as bonded within 1.22 times the sum of their covalent radii plus 0.1 Å, and hollows of different stacking aren't told apart. Wavenumbers are with the slab held still, so by the reduced mass the stretch of a bond to one of its atoms is too low, by up to about half where that atom is much the lighter.", "search": "The learned potential PET-MAD relaxed 112 starts, which were made by docking it at random sites. It then tried 96 changes to the lowest. Another learned potential relaxed 144 more starts. DFT relaxed 5 of the proposed structures. Its state came from none of those searches' starts, but from a second search or a saddle's descent.", "known_errors": ["Against 9 binding energies of H, O and small molecules on Ru, Rh and Ir, derived from measurements, the mean absolute error was 0.33 eV (29% of the mean size) in rev-vdW-DF2, 0.49 (43%) in r²SCAN+rVV10, 0.33 (29%) in optB88-vdW and 0.29 (25%) in RPBE. In rev-vdW-DF2, all of them were too strong. RPBE's error is mostly that of NH₃ and two alkanes, which it binds too weakly or not at all. In rev-vdW-DF2, 7 differences between them of over 0.2 eV (0.61 on average) were 25% off, and 100% had the right sign. So rev-vdW-DF2 missed our pass mark (0.2 eV and 25%, with differences under 50% off and 85% right in sign). Trends between faces are barely tested. No measured case had a halogen, a precursor or a large ligand, or was on Mo or a compound.", "In all 26 whole reactions that were checked against tabulated enthalpies (of metal halides, carbonyls and RuO₄), all four methods put the way from the gaseous precursor to the film too far uphill, by a mean 1.6 to 1.9 eV a molecule (47% to 57% of the mean size). Their spread doesn't show this error, and how it's shared among the steps is unknown.", "A random 75 early fragments were searched again, about three times as hard and from another seed. In rev-vdW-DF2 that found a state over 0.1 eV lower (3% of a mean formation energy) in 6 of them, by at most 0.8 eV. The larger ones among them had had about 50 to 65 starts on PET-MAD, where later ones have 112."], "first_starts_that_became_something_else_on_PET-MAD": {"Ni* + CH3CH(CH3)NCHCHNC(CH3)CH3*": 1, "Ni(CH3CH(CH3)NCCHNC(CH3)CH3)* + H*": 1}, "formation_energy_eV": {"reaction": "Ni(solid) + 8 CH4(g) + 2 NH3(g) → Ni(CH3CH(CH3)NCHCHNC(CH3)CH3)* + 11.5 H2(g)", "rev-vdW-DF2": 5.37, "r²SCAN+rVV10": 6.04, "optB88-vdW": 5.28, "RPBE": 8.88, "range": "3.60 eV, 56% of their mean size (0.76 eV without RPBE)", "signs": "agree"}, "in_rev-vdW-DF2": {"bonded": "Ni to 2 Ni and 3 Si; C to 1 Si; N to 1 Si (×2)", "bonds_to_the_slab_Å": {"Ni1–Si(s)": [2.2, 2.27, 2.42], "Ni1–Ni(s)": [2.6, 2.61], "C6–Si(s)": [1.99], "N11–Si(s)": [1.83], "N16–Si(s)": [1.82]}, "own_bonds_Å": {"C2–C6": 1.53, "C6–C7": 1.53, "C6–N11": 1.52, "N11–C12": 1.35, "Ni1–C14": 2.1, "C12–C14": 1.4, "Ni1–N16": 2.08, "C14–N16": 1.41, "N16–C17": 1.5, "C17–C19": 1.52, "C17–C23": 1.53}, "bader_charge_e": -1.92, "bader_charges_e": {"Ni1": -0.12, "C2": 0.01, "C6": -0.26, "C7": 0.0, "N11": -1.4, "C12": 0.46, "C14": 0.26, "N16": -1.36, "C17": 0.3, "C19": 0.01, "C23": 0.03}, "work_function_eV": {"clean": 4.92, "with_it": 3.96}, "d_band_centre_of_the_bonded_atoms_when_clean_eV": -2.1, "largest_move_of_a_slab_atom_Å": 0.29, "poses_and_their_eV_above_it_on_the_structures_mesh": [["Ni to 2 Ni and 3 Si; C to 1 Si; N to 1 Si (×2)", 0.0], ["Ni to 2 Ni and 3 Si; N to 1 Si", 0.17], ["Ni to 2 Ni and 3 Si; C to 1 Si (×2); N to 1 Si", 0.36], ["Ni to 1 Ni and 3 Si; C to 1 Si", 0.46], ["Ni to 3 Si; C to 1 Si", 0.51]], "structure_Å": "Ni1 0.00 0.00 0.58; C2 5.29 1.76 2.41; H3 5.09 1.46 3.46; H4 5.94 2.64 2.42; H5 5.84 0.92 1.96; C6 3.98 2.05 1.69; C7 3.23 3.10 2.53; H8 3.16 2.80 3.59; H9 3.81 4.04 2.49; H10 2.22 3.32 2.14; N11 3.20 0.77 1.45; C12 2.14 0.55 2.26; H13 2.01 1.31 3.03; C14 1.08 -0.37 2.35; H15 0.48 -0.17 3.23; N16 0.72 -1.58 1.73; C17 -0.01 -2.54 2.62; H18 -0.41 -3.31 1.92; C19 -1.20 -1.95 3.37; H20 -1.82 -1.34 2.70; H21 -0.90 -1.34 4.23; H22 -1.82 -2.78 3.75; C23 1.00 -3.22 3.53; H24 1.81 -3.69 2.95; H25 1.46 -2.49 4.22; H26 0.51 -4.00 4.13; Ni(s) 1.61 -0.38 -1.42; Si(s) 0.88 1.72 -0.61; Si(s) -2.02 -0.41 -0.19; Ni(s) -1.53 1.95 -0.24; Si(s) 1.01 -2.12 0.01; Si(s) 4.07 2.81 -0.14; Si(s) 3.50 -0.05 -0.16"}, "run_times": ["a search for a fragment's poses with the learned potential PET-MAD (146 atoms): 1,035 s on 16 vCPUs (AMD EPYC).", "relaxations with a learned potential, and not DFT (146 atoms): 20 s on one shared H100.", "rev-vdW-DF2 relaxation of a slab, 6 runs (120 to 146 atoms): 55 to 1,580 s each on 16 vCPUs (AMD EPYC, Intel Xeon).", "rev-vdW-DF2 single point on a slab, with a search for lower electronic states, 3 runs (120 to 146 atoms): 36 to 722 s each on 16 vCPUs (AMD EPYC).", "r²SCAN+rVV10 single point on a slab, with a search for lower electronic states, 2 runs (120 to 146 atoms): 214 to 555 s each on 16 vCPUs (AMD EPYC, Intel Xeon).", "optB88-vdW single point on a slab, with a search for lower electronic states, 2 runs (120 to 146 atoms): 69 to 113 s each on 16 vCPUs (AMD EPYC).", "RPBE single point on a slab, with a search for lower electronic states, 2 runs (120 to 146 atoms): 54 to 99 s each on 16 vCPUs (AMD EPYC).", "rev-vdW-DF2 force constants of an adsorbate by finite differences in the DFT code, 5 runs (146 atoms): 962 to 1,632 s each on 16 vCPUs (AMD EPYC, Intel Xeon)."]}